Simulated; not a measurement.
{"material": "amorphous SiO₂/largely crystalline HfO₂ with an oxide layer of 75% Rb and 25% Y", "family": "dipole layers between amorphous silica and largely crystalline hafnia", "design": {"dopant": "Rb", "codopant": "Y", "share": 25}, "added_cations_1e14_per_cm2": {"Rb": 5.44, "Y": 1.81}, "method": "Learned potentials made this structure. NEP89 quenched the two films, and PET-MAD relaxed them, and then, with every mass set to 25 u, melted the middle of the stack at 5000 K, held it at 3200 K for 4.5 ps, cooled it to 1400 K in 9 ps and then to 100 K, and relaxed it. r²SCAN at 500 eV (PAW, Γ point, dipole correction) then relaxed it for up to 12 steps, towards 0.12 eV/Å. Atoms tagged 0 stayed where the potentials put them, and those tagged 2 moved as one body. The undoped stacks' and crystalline oxides' values were calculated beforehand in the DFT code, with the same PAW files. A threshold shift is the vacuum step of a blank, which is the same stack with a layer of HfO₂, less this stack's.", "check_against_measurements": "This method missed its check: for six elements, differences between mean shifts were 0.32 V off, where 0.25 was allowed and predicting no change gives 0.44. That supports a large change's direction, and not its size. The other quantities are unchecked. No measured shift was compared for Rb. Measured with Y alone, in other stacks: −0.14 V for 0.1 nm of its oxide, and −0.22 V for 0.7 nm (Zheng et al., IEEE Transactions on Electron Devices, 2022).", "limits": "There is no silicon channel, gate metal or fixed charge, and the layer was put at the interface by hand. The potentials have no explicit long-range electrostatics. PET-MAD's energies favour large dipoles more than r²SCAN's do, so it probably exaggerates differences between layers. The slab's free faces can set its gap. The melt's height is fixed by an assumed volume for each oxide, which the added thickness mostly repeats.", "note": "This is one small glass. Its step scatters from glass to glass by 0.6 to 1.2 V, depending on the layer, so only the mean of many is a prediction. A state's shares are as the DFT code divides it among the atoms, and another division would give other shares.", "zero_of_the_shifts": "The blank only adds HfO₂ to HfO₂, which should shift nothing, yet its vacuum step lies 0.26 ± 0.05 V from that of the stack with no layer, for an unknown cause. So the zero of these shifts is unsure by about that much, and those from the blank were mostly more negative than the measured ones.", "threshold_shift_of_all_cells_V": {"mean": -1.668, "standard_error": 0.107, "cells": 122, "mean_from_the_stack_with_no_layer": -1.406}, "r2SCAN": {"vacuum_step_hafnia_less_silica_eV": -0.36, "slab_gap_eV": 3.714, "highest_filled_state_shares": {"O": 0.94, "Si": 0.04, "Hf": 0.0, "Rb": 0.01, "Y": 0.0}, "lowest_empty_state_shares": {"O": 0.42, "Si": 0.0, "Hf": 0.57, "Rb": 0.01, "Y": 0.0}, "threshold_shift_V": -1.19, "largest_force_left_eV_per_angstrom": 0.068, "dopants": {"Rb": {"effective_coordination_number": 5.95, "oxygen_bond_angstrom": 2.97, "share_of_its_oxygens_on_Si": 0.69, "share_of_its_oxygens_on_Hf": 0.41}, "Y": {"effective_coordination_number": 5.62, "oxygen_bond_angstrom": 2.274, "share_of_its_oxygens_on_Si": 0.45, "share_of_its_oxygens_on_Hf": 0.55}}, "Si_O_Si_bridges": 43, "oxygens_on_one_Si": 10, "O_O_bonds": 0}, "structure_from_the_learned_potentials": {"cell_angstrom": [10.5, 10.5, 29.0], "elements": "O O Si O O O O O O O Si O O O Si Si O O Si Si O O Si Si O O Si O Si Si O Si Si Si Si Si O Si Si O Si O Si O O O O O Si O O O O O O Si O O O O O O O Si O O Si O O O O O Hf O O Hf O O O O O Hf Hf Hf O Hf O O O O Hf O O O Hf O O Hf Hf O O O O O O O Hf O O O Hf Hf Hf O O O O O O O O Hf O O O Hf Hf Hf O Hf O Hf O O Hf O O O O Hf Hf Hf O O Rb Y Rb O Rb Rb O Rb O O Y O Rb O", "tags": "01011101001011010000100101111100011100000000010100001111011111011111100021121221221111222221221111221121121221112112212122112112122221121122122111111111111111", "positions_angstrom": [[8.918, 8.432, 8.189], [3.335, 10.267, 12.325], [9.775, 1.052, 6.955], [7.743, 10.157, 9.974], [9.696, 8.539, 10.684], [5.438, 0.7, 10.895], [4.837, 8.443, 7.787], [10.001, 6.691, 12.374], [6.283, 1.078, 8.403], [0.777, 1.049, 6.368], [6.686, 7.828, 11.664], [5.702, 6.305, 5.359], [0.768, 0.27, 10.761], [4.8, 6.539, 9.765], [7.134, 6.383, 6.231], [3.532, 4.38, 16.409], [3.78, 4.45, 5.104], [2.109, 9.531, 5.243], [1.842, 8.138, 6.084], [5.511, 2.351, 7.757], [7.908, 8.309, 12.633], [2.535, 3.349, 7.057], [4.111, 5.93, 5.754], [7.859, 3.764, 10.184], [6.579, 3.515, 7.534], [2.203, 2.715, 20.058], [0.481, 1.452, 9.777], [4.22, 4.629, 11.588], [9.582, 8.255, 12.312], [8.45, 8.748, 9.694], [4.159, 5.885, 7.378], [8.142, 3.76, 7.256], [2.794, 3.078, 8.626], [9.884, 3.161, 12.082], [2.62, 4.193, 11.342], [0.653, 5.731, 13.078], [8.94, 2.442, 6.656], [2.239, 0.499, 5.941], [9.228, 8.556, 6.598], [8.087, 7.658, 5.829], [5.133, 6.892, 8.222], [8.111, 5.044, 6.231], [3.501, 2.99, 5.793], [4.367, 2.756, 8.826], [4.866, 2.257, 6.283], [10.458, 2.826, 10.544], [2.849, 6.98, 5.435], [6.469, 4.578, 10.153], [3.508, 9.333, 8.116], [3.264, 0.193, 7.222], [6.653, 6.576, 7.773], [2.259, 8.384, 7.653], [7.316, 7.671, 10.166], [1.813, 5.527, 11.87], [2.32, 2.803, 12.027], [4.352, 9.979, 11.156], [0.204, 7.961, 6.141], [2.462, 4.282, 9.675], [7.507, 2.203, 10.357], [6.09, 6.362, 12.073], [5.387, 8.786, 11.667], [8.604, 4.112, 11.564], [8.663, 4.085, 8.767], [6.727, 0.884, 9.935], [3.647, 9.635, 9.7], [0.023, 4.229, 13.142], [5.377, 5.487, 10.877], [1.847, 1.853, 8.991], [1.163, 6.387, 14.395], [9.102, 10.183, 6.346], [2.8, 1.732, 5.01], [9.939, 0.973, 8.575], [10.36, 8.025, 23.563], [5.419, 5.311, 20.35], [2.016, 10.406, 20.233], [6.86, 2.777, 23.565], [5.481, 8.354, 19.314], [1.613, 4.07, 23.937], [3.36, 1.302, 22.176], [4.879, 0.468, 18.125], [10.358, 9.276, 21.979], [3.36, 2.776, 23.563], [4.546, 7.318, 17.401], [0.419, 3.537, 19.953], [3.086, 8.829, 17.901], [9.126, 1.719, 17.961], [8.61, 1.631, 23.99], [3.36, 6.553, 22.178], [6.861, 6.552, 22.177], [8.608, 9.32, 23.937], [8.61, 5.44, 22.465], [5.091, 2.901, 19.33], [10.361, 6.554, 22.174], [1.609, 1.629, 23.988], [2.732, 8.384, 19.781], [6.314, 6.31, 17.832], [1.978, 0.681, 15.057], [9.894, 9.271, 19.779], [3.36, 8.026, 23.565], [5.109, 1.63, 23.989], [3.738, 5.97, 16.159], [0.254, 3.089, 18.044], [10.359, 1.303, 22.177], [3.472, 6.576, 19.173], [2.422, 3.601, 15.508], [5.11, 6.88, 23.989], [5.809, 2.084, 17.281], [6.859, 9.275, 21.981], [10.359, 4.027, 21.983], [8.181, 8.297, 19.294], [6.81, 6.824, 19.618], [6.606, 10.044, 19.445], [6.861, 8.025, 23.564], [0.879, 7.951, 19.604], [10.167, 0.03, 18.342], [5.106, 4.07, 23.938], [8.606, 4.072, 23.939], [4.907, 8.509, 15.92], [6.86, 1.303, 22.178], [5.063, 0.313, 20.467], [8.612, 6.879, 23.99], [5.11, 0.189, 22.464], [3.014, 4.18, 17.929], [1.531, 5.166, 20.354], [3.36, 4.026, 21.979], [3.403, 1.196, 19.468], [7.112, 3.668, 19.85], [1.608, 0.19, 22.462], [7.454, 3.238, 17.851], [5.11, 5.44, 22.465], [5.109, 9.32, 23.938], [8.608, 0.191, 22.464], [6.859, 4.025, 21.982], [5.506, 1.102, 15.622], [3.485, 4.597, 19.75], [1.608, 9.32, 23.935], [8.194, 5.362, 20.175], [8.411, 0.086, 20.418], [3.36, 9.274, 21.98], [10.36, 2.776, 23.565], [1.318, 2.126, 16.299], [1.609, 5.44, 22.465], [1.608, 6.88, 23.99], [8.922, 2.736, 19.937], [8.012, 0.252, 14.4], [1.237, 0.603, 12.795], [0.416, 6.215, 9.39], [9.812, 1.72, 16.115], [0.596, 8.373, 16.095], [7.489, 5.142, 15.585], [4.997, 3.682, 16.276], [4.611, 2.409, 13.433], [10.362, 9.273, 13.241], [7.362, 0.646, 17.912], [3.818, 10.35, 16.235], [2.556, 1.305, 17.622], [3.625, 7.296, 13.633], [9.795, 1.792, 12.873]]}, "structure_after_r2SCAN": {"cell_angstrom": [10.5, 10.5, 29.0], "elements": "O O Si O O O O O O O Si O O O Si Si O O Si Si O O Si Si O O Si O Si Si O Si Si Si Si Si O Si Si O Si O Si O O O O O Si O O O O O O Si O O O O O O O Si O O Si O O O O O Hf O O Hf O O O O O Hf Hf Hf O Hf O O O O Hf O O O Hf O O Hf Hf O O O O O O O Hf O O O Hf Hf Hf O O O O O O O O Hf O O O Hf Hf Hf O Hf O Hf O O Hf O O O O Hf Hf Hf O O Rb Y Rb O Rb Rb O Rb O O Y O Rb O", "tags": "01011101001011010000100101111100011100000000010100001111011111011111100021121221221111222221221111221121121221112112212122112112122221121122122111111111111111", "positions_angstrom": [[8.918, 8.432, 8.189], [3.376, 10.211, 12.302], [9.775, 1.052, 6.955], [7.773, 10.152, 9.959], [9.745, 8.526, 10.668], [5.46, 0.686, 10.874], [4.837, 8.443, 7.787], [10.05, 6.657, 12.356], [6.283, 1.078, 8.403], [0.777, 1.049, 6.368], [6.747, 7.819, 11.67], [5.702, 6.305, 5.359], [0.809, 0.26, 10.741], [4.82, 6.552, 9.768], [7.134, 6.383, 6.231], [4.042, 4.479, 16.131], [3.78, 4.45, 5.104], [2.109, 9.531, 5.243], [1.842, 8.138, 6.084], [5.511, 2.351, 7.757], [7.988, 8.291, 12.62], [2.535, 3.349, 7.057], [4.111, 5.93, 5.754], [7.867, 3.755, 10.183], [6.579, 3.515, 7.534], [2.727, 2.805, 19.784], [0.5, 1.438, 9.765], [4.238, 4.649, 11.562], [9.657, 8.229, 12.293], [8.484, 8.743, 9.701], [4.159, 5.885, 7.378], [8.142, 3.76, 7.256], [2.794, 3.078, 8.626], [9.909, 3.126, 12.048], [2.653, 4.184, 11.324], [0.691, 5.687, 13.065], [8.94, 2.442, 6.656], [2.239, 0.499, 5.941], [9.228, 8.556, 6.598], [8.087, 7.658, 5.829], [5.133, 6.892, 8.222], [8.111, 5.044, 6.231], [3.501, 2.99, 5.793], [4.367, 2.756, 8.826], [4.866, 2.257, 6.283], [10.481, 2.826, 10.508], [2.849, 6.98, 5.435], [6.479, 4.568, 10.146], [3.508, 9.333, 8.116], [3.264, 0.193, 7.222], [6.653, 6.576, 7.773], [2.259, 8.384, 7.653], [7.369, 7.652, 10.169], [1.832, 5.505, 11.853], [2.362, 2.783, 11.98], [4.397, 9.951, 11.138], [0.204, 7.961, 6.141], [2.466, 4.289, 9.66], [7.524, 2.195, 10.348], [6.139, 6.353, 12.062], [5.45, 8.774, 11.631], [8.623, 4.088, 11.559], [8.663, 4.085, 8.767], [6.75, 0.873, 9.925], [3.659, 9.621, 9.695], [0.047, 4.191, 13.116], [5.406, 5.499, 10.87], [1.854, 1.847, 8.966], [1.182, 6.29, 14.412], [9.102, 10.183, 6.346], [2.8, 1.732, 5.01], [9.939, 0.973, 8.575], [10.947, 8.131, 23.243], [6.012, 5.414, 20.008], [2.58, 10.484, 19.927], [7.446, 2.883, 23.246], [6.044, 8.434, 18.975], [2.199, 4.176, 23.617], [3.946, 1.408, 21.856], [5.402, 0.538, 17.825], [10.945, 9.382, 21.66], [3.947, 2.881, 23.244], [5.1, 7.423, 17.056], [0.981, 3.666, 19.652], [3.622, 8.913, 17.594], [9.644, 1.798, 17.699], [9.197, 1.737, 23.67], [3.946, 6.658, 21.858], [7.448, 6.658, 21.857], [9.195, 9.426, 23.618], [9.197, 5.545, 22.145], [5.593, 3.007, 19.024], [10.948, 6.66, 21.854], [2.196, 1.735, 23.668], [3.285, 8.45, 19.462], [6.9, 6.439, 17.433], [2.352, 0.753, 14.873], [10.464, 9.377, 19.473], [3.947, 8.132, 23.245], [5.696, 1.735, 23.669], [4.204, 6.073, 15.878], [0.784, 3.183, 17.757], [10.946, 1.409, 21.857], [4.055, 6.664, 18.842], [2.959, 3.694, 15.194], [5.697, 6.985, 23.67], [6.294, 2.175, 16.998], [7.446, 9.381, 21.661], [10.946, 4.132, 21.663], [8.752, 8.405, 18.961], [7.387, 6.912, 19.228], [7.168, 10.123, 19.113], [7.448, 8.13, 23.244], [1.428, 8.036, 19.255], [10.724, 0.104, 18.012], [5.692, 4.176, 23.618], [9.193, 4.178, 23.62], [5.375, 8.618, 15.569], [7.447, 1.408, 21.858], [5.666, 0.425, 20.152], [9.199, 6.985, 23.67], [5.696, 0.295, 22.145], [3.487, 4.271, 17.637], [2.112, 5.283, 20.04], [3.946, 4.132, 21.66], [3.96, 1.297, 19.196], [7.669, 3.767, 19.556], [2.195, 0.296, 22.142], [7.974, 3.286, 17.57], [5.696, 5.546, 22.145], [5.696, 9.426, 23.618], [9.195, 0.297, 22.145], [7.446, 4.13, 21.662], [5.919, 1.223, 15.336], [4.058, 4.695, 19.432], [2.195, 9.426, 23.616], [8.763, 5.463, 19.826], [8.982, 0.201, 20.077], [3.947, 9.38, 21.66], [10.947, 2.882, 23.246], [1.823, 2.274, 16.078], [2.196, 5.546, 22.145], [2.195, 6.985, 23.67], [9.473, 2.846, 19.646], [8.297, 0.103, 14.504], [1.32, 0.593, 12.784], [0.395, 6.182, 9.414], [10.312, 1.848, 15.858], [1.011, 8.375, 16.082], [8.251, 5.029, 15.279], [5.515, 3.806, 16.028], [4.834, 2.432, 13.216], [10.49, 9.219, 13.206], [7.888, 0.707, 17.553], [4.261, 10.444, 15.951], [3.116, 1.455, 17.353], [3.631, 7.327, 13.502], [9.813, 1.747, 12.804]]}, "run_times": ["melt and quench of 2 cells with the learned potential PET-MAD, 64 runs (158 atoms): 3,027 to 5,849 s each on 4 vCPUs (AMD EPYC).", "r²SCAN relaxation, 123 runs (158 atoms): 144 to 1,060 s each on 16 vCPUs (AMD EPYC, Intel Xeon).", "HSE06 single point, 4 runs (158 atoms): 428 to 952 s each on 16 vCPUs (AMD EPYC, Intel Xeon)."]}